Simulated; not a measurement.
{"formula": "Cu3Pd13S7", "space_group": "R3m", "property": "orbital make-up of the electronic states", "method": {"name": "r²SCAN, with Löwdin's projections of the states", "program": "our DFT code", "known_error": "In our tests on 61 crystals, our DFT code and VASP agreed within 0.05 eV on a centre and 1 point on a share nine times in ten, but another choice of orbitals often changes a share by 10 to 60% of itself, and typically moves a centre by 0.1 eV, or by 0.3 for an early metal's d and 0.7 for a metal's p."}, "notes": ["Our DFT code projects the states on free atoms' orbitals, made orthogonal by Löwdin's method, and our own script averages over energy, so counts and shares are approximate.", "A shell's centre is the mean energy of the middle 80% of its filled states, over all its element's atoms, and its marks are the means around their 10% and 90% points. Its count includes its share of the bonds, so a formally empty shell has one too.", "Energies are from the Fermi level, and states are counted down to −12 eV, or −17 for S 3p. A shell may have gaps between its marks, so its centre is a mean and needn't be a level. Weight in a distant band can pull a mark far out, and the centre too.", "Densities of states are of both spins, and are converged to about 5%, except beside narrow peaks and in dips. Those at the Fermi level are averaged over about 0.1 eV, so beside a steep edge they take in its tail.", "The rest of the states lies in shells that aren't named, such as most elements' outer s, or in no orbital, as between the atoms. Most metals' empty p shells aren't projected on, so their neighbours' counts and shares take in part of that weight."], "structure": {"cell": {"a": 12.665, "c": 7.645}, "sites": [["Cu", "9b", 0.078, 0.922, 0], ["Pd", "3a", 0, 0, 0.2976], ["Pd", "9b", 0.0821, 0.9179, 0.5784], ["Pd", "9b", 0.1937, 0.8063, 0.1231], ["Pd", "18c", 0.0279, 0.3919, 0.4677], ["S", "3a", 0, 0, 0.7758], ["S", "9b", 0.1664, 0.8336, 0.4094], ["S", "9b", 0.2313, 0.7687, 0.838]], "relaxed_in": "r²SCAN", "starting_structure": "a calculated one from the Materials Project"}, "values": {"filled_shells": {"Cu 3d": {"electrons_per_atom": 9.7, "centre_eV": -2.43, "lower_mark_eV": -3.9, "upper_mark_eV": -1.3}, "Pd 4d": {"electrons_per_atom": 9.2, "centre_eV": -2.84, "lower_mark_eV": -5.3, "upper_mark_eV": -1.1}, "S 3p": {"electrons_per_atom": 4.5, "centre_eV": -4.94, "lower_mark_eV": -7.1, "upper_mark_eV": -1.0}}, "states_at_the_fermi_level_per_eV_per_atom": 0.21, "mean_states_per_eV_per_atom_in_ranges_from_the_fermi_level": {"−1.5 to 0 eV": 0.95, "−0.3 to 0 eV": 0.16, "0 to 0.3 eV": 0.29, "0 to 1.5 eV": 0.32}, "shares_at_the_fermi_level_percent": {"Pd 4d": 50, "S 3p": 32, "Cu 3d": 4, "the rest": 14}, "states_at_the_fermi_level_per_eV_per_atom_of_its_element": {"Cu 3d": 0.062, "Pd 4d": 0.19, "S 3p": 0.22}}, "ground_state": {"method": "r²SCAN", "program": "our DFT code", "energy_above_hull_meV_per_atom": 1, "magnetic_order": "none"}, "notes_on_the_results": {"notes": ["Within 1.5 eV of the Fermi level the density of states, per eV and atom and averaged over about 0.1 eV, is highest (1.61) at −1.40 eV. Within 1.5 eV of the Fermi level it is lowest (0.021) at the upper end of that range."]}, "run_times": {"this_property": ["Our DFT code, r²SCAN single point with density of states (23 atoms, 6×6×6 k-mesh, 11×11×11 k-mesh for the density of states): 4.7 min on 16 vCPUs (Intel Xeon)."]}}